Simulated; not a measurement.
{"formula": "NiPt6Zn", "space_group": "P4/mmm", "property": "magnetic ground state among collinear orders", "method": {"name": "r²SCAN", "program": "dft", "known_error": "On metals of V to Ni other than oxides and halides in our tests, it told rightly whether a magnet has a net moment or is an antiferromagnet in 82 of 96, made strong magnets' net moments 14% too large on average, and gave moments to 13 of 22 that have no magnetic order. Its competing phases and elements may have used any of our builds. Put on one zero, their energies agreed within 0.13 meV per atom in nine of ten, but about one magnetic run in fifty ended in another state."}, "notes": ["The moments are spins alone, and a site's is that within a sphere whose radius is about 0.4 of its atom's shortest bond.", "The values with spin–orbit coupling rest on a further run, with no atom moved and the spins started along c. All the others leave it out.", "Plain r²SCAN's moments in the antiferromagnetic metals that we tested were about right where the measured ones are large, but 1 to 2 μB too high where those are about 2 μB or less. Plain r²SCAN also gives moments, small or large, to many metals that have no magnetic order."], "caution": "Some of these results are doubtful; see the notes after them.", "structure": {"cell": {"a": 3.88, "c": 7.726}, "sites": [["Ni", "1a", 0, 0, 0], ["Pt", "1c", 0.5, 0.5, 0], ["Pt", "1d", 0.5, 0.5, 0.5], ["Pt", "4i", 0, 0.5, 0.2465], ["Zn", "1b", 0, 0, 0.5]], "relaxed_in": "r²SCAN", "starting_structure": "a calculated one from the Alexandria database"}, "values": {"magnetic_order": "antiferromagnetic", "kind_of_order_is_decided_in_this_method": true, "net_moment_μB_per_formula_unit": 0.0, "site_moments_μB": {"Ni": [1.06, -1.06]}, "with_spin_orbit": {"sizes_of_spin_moments_μB": {"Ni": 1.01}}, "without_it_on_the_same_k_points": {"sizes_of_spin_moments_μB": {"Ni": 1.03}}, "list_of_orders": [{"order": "the ground state's order (spins opposed in all of the Ni–Ni pairs at 3.87 Å and all at 7.76 Å)", "energy_meV_per_magnetic_atom": -37}, {"order": "spins opposed in all of the Ni–Ni pairs at 3.87 Å and half at 7.76 Å", "energy_meV_per_magnetic_atom": -34}, {"order": "spins opposed in all of the Ni–Ni pairs at 3.87 Å and none at 7.76 Å", "energy_meV_per_magnetic_atom": -27}, {"order": "spins opposed in half of the Ni–Ni pairs at 3.87 Å and all at 7.76 Å", "energy_meV_per_magnetic_atom": -16.8}, {"order": "parallel spins", "energy_meV_per_magnetic_atom": 0}]}, "ground_state": {"method": "r²SCAN", "program": "dft", "energy_above_hull_meV_per_atom": 12}, "notes_on_the_results": {"notes": ["By their coarse meshes of k-points, the list's energies can be several meV off.", "Spins are opposed in all of the Ni–Ni pairs at 3.88 Å and in none at 5.49 Å. The spins form alternating (111) layers, 2.6 Å apart.", "This is the lowest state found from eight collinear starts. The list's distances and energies, per Ni, are from rougher runs with fewer k-points, on the structure relaxed from parallel spins. With the two compared states relaxed and with the full k-points, this state lies 38 meV per Ni below parallel spins. The list leaves out further states, from −16.1 up."]}}